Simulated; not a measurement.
{"formula": "Sc3Ga5", "space_group": "Cmcm", "property": "orbital make-up of the electronic states", "method": {"name": "r²SCAN, with Löwdin's projections of the states", "program": "our DFT code", "known_error": "In our tests on 61 crystals, our DFT code and VASP agreed within 0.05 eV on a centre and 1 point on a share nine times in ten, but another choice of orbitals often changes a share by 10 to 60% of itself, and typically moves a centre by 0.1 eV, or by 0.3 for an early metal's d and 0.7 for a metal's p."}, "notes": ["Our DFT code projects the states on free atoms' orbitals, made orthogonal by Löwdin's method, and our own script averages over energy, so counts and shares are approximate.", "A shell's centre is the mean energy of the middle 80% of its filled states, over all its element's atoms, and its marks are the means around their 10% and 90% points. Its count includes its share of the bonds, so a formally empty shell has one too.", "Energies are from the Fermi level, and states are counted down to −17 eV. A shell may have gaps between its marks, so its centre is a mean and needn't be a level. Weight in a distant band can pull a mark far out, and the centre too.", "Densities of states are of both spins, and are converged to about 5%, except beside narrow peaks and in dips. Those at the Fermi level are averaged over about 0.1 eV, so beside a steep edge they take in its tail.", "The rest of the states lies in shells that aren't named, such as most elements' outer s, or in no orbital, as between the atoms. Most metals' empty p shells aren't projected on, so their neighbours' counts and shares take in part of that weight.", "The d shell of Sc is wide enough to take in part of the neighbours' states, so its weight in the filled states and at the Fermi level can be too high."], "values": {"filled_shells": {"Sc 3d": {"electrons_per_atom": 1.9, "centre_eV": -1.74, "lower_mark_eV": -5.6, "upper_mark_eV": -0.3}, "Ga 4s": {"electrons_per_atom": 1.1, "centre_eV": -6.4, "lower_mark_eV": -9.8, "upper_mark_eV": -2.5}, "Ga 4p": {"electrons_per_atom": 2.3, "centre_eV": -3.08, "lower_mark_eV": -7.7, "upper_mark_eV": -0.7}}, "states_at_the_fermi_level_per_eV_per_atom": 0.45, "mean_states_per_eV_per_atom_in_ranges_from_the_fermi_level": {"−1.5 to 0 eV": 0.53, "−0.3 to 0 eV": 0.47, "0 to 0.3 eV": 0.44, "0 to 1.5 eV": 0.44}, "shares_at_the_fermi_level_percent": {"Sc 3d": 60, "Ga 4p": 33, "Ga 4s": 4, "the rest": 3}, "states_at_the_fermi_level_per_eV_per_atom_of_its_element": {"Sc 3d": 0.71, "Ga 4s": 0.029, "Ga 4p": 0.23}}, "structure": {"cell": {"a": 8.763, "b": 7.154, "c": 9.206}, "sites": [["Sc", "4c", 0, 0.1364, 0.25], ["Sc", "8e", 0.2994, 0, 0], ["Ga", "4c", 0, 0.5172, 0.25], ["Ga", "8f", 0, 0.185, 0.5506], ["Ga", "8g", 0.2119, 0.7965, 0.25]], "relaxed_in": "r²SCAN", "starting_structure": "a calculated one from the Alexandria database"}, "ground_state": {"method": "r²SCAN", "program": "our DFT code", "energy_above_hull_meV_per_atom": 0, "magnetic_order": "none"}, "notes_on_the_results": {"notes": ["Within 1.5 eV of the Fermi level the density of states, per eV and atom and averaged over about 0.1 eV, is highest (0.63) at the lower end of that range. Within 1.5 eV of the Fermi level it is lowest (0.22) at +1.15 eV."]}, "run_times": {"this_property": ["Our DFT code, r²SCAN single point with density of states (16 atoms, 196 k-points, 1,008-point k-mesh for the density of states): 41 s on 16 vCPUs (AMD EPYC)."]}}